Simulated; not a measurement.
{"property": "XPS core-level shifts at a defect", "host": "wurtzite GaN", "formula": "GaN", "space_group": "P6_3mc", "defect": "B on a site of Ga next to Li on a site of Ga", "symbol": "B_Ga–Li_Ga(-2)", "charge": -2, "series": ["Core-level shifts of Li in wurtzite GaN", "Core-level shifts of B in wurtzite GaN", "Core-level shifts of the host's atoms around a guest on a site of Ga next to Li on a site of Ga in wurtzite GaN"], "method": "Every value is calculated by DFT, and not measured, in the plane-wave PAW program VASP 6.6.1. The cell has 156 sites, on a lattice from r²SCAN in our DFT code, with one mean-value k-point, a cutoff of 410 eV, a finer grid for the density than usual and the PAW files B_GW, Ga_d_GW, Li_GW and N. The start is the lowest state of this charge in an earlier search of many sites, shapes and spins, in r²SCAN and HSE06. Its relaxation is in the meta-GGA r²SCAN, as a closed shell. That state's bonds, charges and core levels are used to choose at most three atoms, within 5.5 Å of the defect. On that structure, r²SCAN, the screened hybrid HSE06 and the GGA PBEsol give each one's binding energy as the difference of two total energies (ΔSCF), without and with a whole core hole. Its electron leaves the cell, the valence electrons relax, and the atoms and the other core electrons are held. The hole has no spin, and there is no spin–orbit coupling. Such an energy holds a constant of the PAW file, so only its shift is given, from a reference in the same supercell. Our own code aligns each cell with the perfect one by its far atoms' core levels, and takes out the potential of a charged defect's images, as Kumagai and Oba's point charges (Phys. Rev. B 89, 195205) in the crystal's calculated static permittivity. Bader charges are from critic2, with the smooth valence density summed in the whole density's basins, so they can differ from all-electron ones. The warm-ups start from neutral atoms' density, which in a charged cell draws a harmless warning from VASP's mixer (BRMIX).", "definitions": "A positive shift is to a higher binding energy. It's that between two peaks of one sample, with one Fermi level, in the limit of few defects. A defect that moves the Fermi level also moves all the peaks together, which isn't counted. A charged defect's own potential is counted, with no screening by free carriers or by a nearby defect of the other sign. The initial-state part is from the Kohn–Sham core level in the ground state, and the screening part is the rest, which is negative where the electrons screen the hole better than at the reference. The final state is the one that an SCF with a closed shell reached, and there are no satellites, widths or intensities. Few atoms lie beside a dilute defect, so a shift doesn't show that its peak could be seen. A small v is a vacancy.", "lab_check": "This method missed its lab check, whose mark was a mean miss of 25%. On 36 shifts of a host's atom with one or two known bonds changed, r²SCAN's mean miss was 0.63 eV, or 56% of the measured shifts' mean size (59% in HSE06 and 52% in PBEsol). Of the 34 that were measured at 0.3 eV or more, it gave 33 the right sign and 1 almost no shift, but it gave the smaller shift of Si–H in silicon the wrong sign. All are lines of O, C, Si, Ge or As, so no metal's line was checked, and none was measured at a lone defect in a bulk crystal. They are of the same bond at a surface, at an interface or in a film, where its strain, screening and charge differ. Our shift was too large in 13 of the 14 where our defect was charged (mostly O–H), and too small in 15 of the 22 where it was neutral. On 6 shifts between two forms of a guest, mostly in heavily doped or implanted samples, r²SCAN's mean miss was 2.55 eV (89%), with every sign right. Most of that miss is from two shifts in SiO₂ between forms of opposite charge, which it made about 2.5 times too large.", "known_error": "In our tests in r²SCAN, a cell about twice as large moved 35 shifts at 16 charged defects by a mean 0.02 eV (1.5% of their mean size) and at most 0.08, and 12 shifts at 6 neutral ones by a mean 0.04 eV (6%) and at most 0.15, at a deep defect in silicon. A cutoff of 600 eV with harder PAW files for the light elements moved 20 shifts by a mean 0.01 eV (0.7%). Like atoms' core levels in the perfect cells differ by up to 0.04 eV, and mostly by under 0.01, so a shift of under 0.1 eV means little. Searching 61 defects again, with three times the random moves, found a lower state at 7 of their 183 stable charges (4%).", "notes": ["In our test on one pair of gas molecules, the frozen core of this PAW file for B made the B 1s shift 7% larger than all-electron ΔSCF's in PySCF."], "lines": [{"line": "Li 1s", "atom": "Li1", "which": "the defect's own Li", "neighbours_in_r²SCAN": "4 N at 2.01 to 2.14 Å", "Bader_charge_in_r²SCAN_e": 0.84, "against": "the line of Li_Ga(-2) in the same crystal", "shift_eV": {"r²SCAN": 0.26, "HSE06": 0.27, "PBEsol": 0.25}, "agreement_between_methods": "The three methods agree on the sign. They span 0.02 eV, or 8% of their mean size.", "parts_in_r²SCAN_eV": {"initial_state": 0.24, "screening": 0.02}, "alignment_and_images_included_in_r²SCAN_eV": -0.04, "reference_sites_in_r²SCAN": [{"neighbours": "4 N at 2.03 to 2.04 Å", "Bader_charge_e": 0.83}]}, {"line": "B 1s", "atom": "B2", "which": "the defect's own B", "neighbours_in_r²SCAN": "4 N at 1.55 to 1.71 Å", "Bader_charge_in_r²SCAN_e": 2.17, "against": "the line of B_Ga(0) in the same crystal", "shift_eV": {"r²SCAN": -1.0, "HSE06": -1.01, "PBEsol": -0.99}, "agreement_between_methods": "The three methods agree on the sign. They span 0.02 eV, or 2% of their mean size.", "parts_in_r²SCAN_eV": {"initial_state": -1.03, "screening": 0.03}, "alignment_and_images_included_in_r²SCAN_eV": -0.73, "reference_sites_in_r²SCAN": [{"neighbours": "4 N at 1.66 to 1.68 Å", "Bader_charge_e": 2.17}]}, {"line": "N 1s", "atom": "N3", "which": "the N whose bonds the defect changes most, or one of several such, which is on or near a site of its own, 1.5 Å from the nearest part of the defect", "neighbours_in_r²SCAN": "1 B at 1.55 Å, 2 Ga at 1.93 Å and 1 Li at 2.14 Å", "Bader_charge_in_r²SCAN_e": -1.83, "against": "the line of N in the perfect crystal", "shift_eV": {"r²SCAN": -1.48, "HSE06": -1.54, "PBEsol": -1.46}, "agreement_between_methods": "The three methods agree on the sign. They span 0.08 eV, or 5% of their mean size.", "parts_in_r²SCAN_eV": {"initial_state": -1.65, "screening": 0.17}, "alignment_and_images_included_in_r²SCAN_eV": -0.79, "reference_sites_in_r²SCAN": [{"neighbours": "4 Ga at 1.95 Å", "Bader_charge_e": -1.61}]}], "structure_in_r²SCAN": {"shape": "One Li lies on a 4-fold site of Ga, with 4 N at 2.01 to 2.14 Å. One B lies on a 4-fold site of Ga, with 4 N at 1.55 to 1.71 Å. Those two atoms are 3.12 Å apart.", "largest_force_eV_per_Å": 0.02, "nearest_and_most_shifted_atoms": {"columns": "atom, x, y and z (Å from the defect's middle), Bader charge (e), and initial-state shift (eV; B 1s, Ga 2p, Li 1s and N 1s) from its own site in the perfect crystal, or for one of the defect's own atoms from its reference", "rows": ["Li1 -0.806 -1.337 0.017 +0.84 +0.24", "B2 0.807 1.337 -0.017 +2.17 -1.03", "N3 0.860 -0.115 -0.551 -1.83 -1.65", "N4 -0.577 2.160 -0.546 -1.71 -0.54", "N5 2.166 2.206 -0.540 -1.71 -0.52", "N6 0.788 1.373 1.694 -1.70 -0.59", "N7 -2.477 -0.450 -0.649 -1.65 -1.89", "N8 -0.825 -1.397 2.042 -1.65 -1.83", "N9 -0.812 -3.286 -0.644 -1.65 -1.76", "Ga10 0.754 -0.405 -2.461 +1.59 -0.80", "Ga11 2.291 -1.283 0.011 +1.60 -0.79", "Ga12 -2.307 1.297 0.008 +1.60 -0.88", "Ga13 0.737 -0.453 2.494 +1.60 -0.90", "Ga14 2.313 2.262 -2.521 +1.59 -0.49", "Ga15 3.873 1.356 0.009 +1.60 -0.47", "Ga16 -0.772 2.255 -2.522 +1.59 -0.55", "Ga17 -2.386 -0.497 2.579 +1.61 -0.95", "Ga18 -2.407 -0.479 -2.530 +1.60 -0.96", "Ga19 -3.970 -1.378 0.006 +1.61 -0.94", "Ga20 -0.821 -3.198 2.586 +1.61 -0.92"]}, "references": {"B_Ga(0)": "One B lies on a 4-fold site of Ga, with 4 N at 1.66 to 1.68 Å.", "Li_Ga(-2)": "One Li lies on a 4-fold site of Ga, with 4 N at 2.03 to 2.04 Å."}, "primitive_cell_Å": ["3.1839 0.0000 0.0000", "-1.5920 2.7574 0.0000", "0.0000 0.0000 5.1846"], "supercell_matrix": [[3, -1, 1], [-2, -3, 2], [1, -2, -2]], "nearest_image_Å": 12.6}, "run_times": ["r²SCAN relaxation in VASP, with core levels and a triplet's single point, 3 runs (156 atoms): 773 to 1,581 s each on 16 vCPUs (AMD EPYC, Intel Xeon).", "r²SCAN relaxation of the perfect cell in VASP, with core levels (156 atoms): 701 s on 16 vCPUs (AMD EPYC).", "r²SCAN single point in VASP, and its Bader charges in critic2, 4 runs (156 atoms): 462 to 699 s each on 16 vCPUs (AMD EPYC, Intel Xeon).", "r²SCAN single points without a core hole and with each, in VASP, from a semilocal warm-up, 4 runs (156 atoms): 958 to 1,831 s each on 16 vCPUs (AMD EPYC).", "HSE06 single point without a core hole, in VASP, from a semilocal warm-up, 4 runs (156 atoms): 2,439 to 3,015 s each on 16 vCPUs (AMD EPYC).", "HSE06 single point with a core hole, in VASP, from a semilocal warm-up, 6 runs (156 atoms): 1,786 to 2,948 s each on 16 vCPUs (AMD EPYC, Intel Xeon).", "PBEsol single points without a core hole and with each, in VASP, from a semilocal warm-up, 4 runs (156 atoms): 486 to 1,240 s each on 16 vCPUs (AMD EPYC, Intel Xeon).", "PBEsol single point without a core hole, in VASP, from a semilocal warm-up (156 atoms): 181 s on 16 vCPUs (Intel Xeon)."]}